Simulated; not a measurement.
{"material": "AlN/GaN on Al₀.₆₂₅Ga₀.₃₇₅N(0001)", "family": "junctions of wurtzite nitrides and oxides", "design": {"substrate": "Al0.625Ga0.375N", "face": "0001", "first": "AlN", "second": "GaN"}, "junction": "AlN/GaN on Al₀.₆₂₅Ga₀.₃₇₅N(0001)", "substrate": "Al0.625Ga0.375N", "face": "0001", "method": "VASP. Each layer is strained to the substrate's lattice and relaxed in r²SCAN+rVV10. Its band edges are HSE06's, plus the shift that spin–orbit coupling gives the valence edge in r²SCAN. A superlattice of the two, relaxed in r²SCAN, lines them up. An alloy's conduction edge is the centre of its lowest unfolded valley.", "check_against_measurements": {"summary": "Against ten measured wurtzite junctions, all with GaN or ZnO as one side, changes in the barrier for holes were worse than predicting none. That comes from ScAlN on GaN, which missed a second-hand value (Jin et al., 2020, as quoted by Lonergan et al., 2026) by 0.79 eV. Our DFT code gives the same barrier within 0.01, and the cause is unchecked. Scandium was left out of these rules after that was seen. The other nine missed by 0.07 on average, where their measured barriers average only 0.11 and none is over 0.25, so they miss the bar too. Of four barriers for electrons, two came out at about half the measured value, and one at over twice it. Larger barriers are unchecked, and the gaps weren't scored.", "properties": {"barrier for electrons": {"bar": "missed, with only four measured junctions against the six needed, which were 0.18 eV off on barriers that average 0.33", "least_change_taken_as_resolved": "0.35 eV"}, "barrier for holes": {"bar": "missed, with an error in a change of 0.25 eV, or 0.09 without one junction with scandium, where predicting no change has 0.17 and the bar is half of that", "least_change_taken_as_resolved": "0.35 eV"}}, "failed": {"barrier for holes, counting one junction with scandium, which was then left out of the family": "an error in a change of 0.25 eV, against a bar of 0.09 and 0.17 for predicting no change"}}, "limits": "The atoms are at rest and the interfaces abrupt. Each layer is taken as coherent and uniform, whether or not it could be grown so. This method's gaps are mostly too small, by up to about 0.3 eV in cubic III–V compounds, 0.5 in cubic II–VI ones and 0.9 in ZnO, so it can close a narrow gap that is really open. On this polar face the layers' polarisation gives them fields. The barriers are the steps at the interfaces, without those.", "definition": "A barrier is the step in energy that a carrier meets in passing from the first layer into the second, as the mean of the superlattice's two interfaces. For electrons it is the second layer's conduction edge less the first's, and for holes the first layer's valence edge less the second's.", "barriers_eV": {"HSE06": {"electrons": -1.393, "holes": -0.739}, "HSE06 with spin–orbit coupling": {"electrons": -1.393, "holes": -0.74}}, "alignment_as_calculated": "of type I, with both carriers in the second layer", "fields_along_0001_in_the_superlattices_layers_MV_per_cm": [6.2, -5.4], "first_layer": {"material": "AlN", "cell": "four atoms", "unstrained_a_by_Vegards_law_A": 3.102, "mean_strain_in_plane_percent": 0.97, "strain_along_growth_axis_percent": -0.56, "mean_tensile_stress_in_plane_GPa": 4.6, "mean_bond_lengths_A": {"Al–N": 1.897}, "band_gap_eV": {"HSE06": 5.426, "HSE06 with spin–orbit coupling": 5.426}, "HSE06_valleys_above_conduction_edge_eV": {"Γ": [-0.0], "U": [0.81, 0.81, 0.81], "K": [0.91], "M": [1.56, 1.56, 1.56]}, "r2SCAN_splitting_of_top_two_valence_bands_eV": 0.347, "structure_before_relaxing": {"cell_A": [[3.132, 0.0, 0.0], [-1.566, 2.712, 0.0], [0.0, 0.0, 4.941]], "symbols": ["Al", "N", "Al", "N"], "positions_A": [[0.0, 1.808, 1.235], [0.0, 1.808, 3.088], [1.566, 0.904, 3.706], [1.566, 0.904, 0.618]]}, "structure_after_relaxing": {"cell_A": [[3.132, 0.0, 0.0], [-1.566, 2.712, 0.0], [0.0, 0.0, 4.942]], "symbols": ["Al", "N", "Al", "N"], "positions_A": [[0.0, 1.808, 1.212], [-0.0, 1.808, 3.112], [1.566, 0.904, 3.684], [1.566, 0.904, 0.641]]}}, "second_layer": {"material": "GaN", "cell": "four atoms", "unstrained_a_by_Vegards_law_A": 3.182, "mean_strain_in_plane_percent": -1.57, "strain_along_growth_axis_percent": 0.81, "mean_tensile_stress_in_plane_GPa": -7.4, "mean_bond_lengths_A": {"Ga–N": 1.932}, "band_gap_eV": {"HSE06": 3.295, "HSE06 with spin–orbit coupling": 3.293}, "HSE06_valleys_above_conduction_edge_eV": {"Γ": [0.0], "U": [2.05, 2.05, 2.05], "K": [2.79], "M": [3.28, 3.28, 3.28]}, "r2SCAN_splitting_of_top_two_valence_bands_eV": 0.005, "structure_before_relaxing": {"cell_A": [[3.132, 0.0, 0.0], [-1.566, 2.712, 0.0], [0.0, 0.0, 5.23]], "symbols": ["Ga", "N", "Ga", "N"], "positions_A": [[0.0, 1.808, 1.308], [0.0, 1.808, 3.269], [1.566, 0.904, 3.923], [1.566, 0.904, 0.654]]}, "structure_after_relaxing": {"cell_A": [[3.132, 0.0, 0.0], [-1.566, 2.712, 0.0], [0.0, 0.0, 5.223]], "symbols": ["Ga", "N", "Ga", "N"], "positions_A": [[0.0, 1.808, 1.313], [-0.0, 1.808, 3.258], [1.566, 0.904, 3.924], [1.566, 0.904, 0.646]]}}, "superlattice_before_relaxing": {"cell_A": [[3.132, 0.0, 0.0], [-1.566, 2.712, 0.0], [0.0, 0.0, 30.496]], "symbols": ["Al", "N", "Al", "N", "Al", "N", "Al", "N", "Al", "N", "Al", "N", "Ga", "N", "Ga", "N", "Ga", "N", "Ga", "N", "Ga", "N", "Ga", "N"], "positions_A": [[-0.0, 1.808, 1.212], [-0.0, 1.808, 3.112], [1.566, 0.904, 3.684], [1.566, 0.904, 0.641], [-0.0, 1.808, 6.155], [-0.0, 1.808, 8.054], [1.566, 0.904, 8.626], [1.566, 0.904, 5.583], [-0.0, 1.808, 11.097], [-0.0, 1.808, 12.997], [1.566, 0.904, 13.568], [1.566, 0.904, 10.526], [0.0, 1.808, 16.14], [-0.0, 1.808, 18.085], [1.566, 0.904, 18.751], [1.566, 0.904, 15.473], [0.0, 1.808, 21.363], [-0.0, 1.808, 23.308], [1.566, 0.904, 23.974], [1.566, 0.904, 20.696], [0.0, 1.808, 26.586], [-0.0, 1.808, 28.531], [1.566, 0.904, 29.197], [1.566, 0.904, 25.919]]}, "superlattice_after_relaxing": {"cell_A": [[3.132, 0.0, 0.0], [-1.566, 2.712, 0.0], [0.0, 0.0, 30.496]], "symbols": ["Al", "N", "Al", "N", "Al", "N", "Al", "N", "Al", "N", "Al", "N", "Ga", "N", "Ga", "N", "Ga", "N", "Ga", "N", "Ga", "N", "Ga", "N"], "positions_A": [[0.0, 1.808, 1.22], [0.0, 1.808, 3.109], [1.566, 0.904, 3.695], [1.566, 0.904, 0.645], [0.0, 1.808, 6.168], [0.0, 1.808, 8.055], [1.566, 0.904, 8.64], [1.566, 0.904, 5.582], [0.0, 1.808, 11.112], [0.0, 1.808, 13.0], [1.566, 0.904, 13.582], [1.566, 0.904, 10.528], [-0.0, 1.808, 16.135], [-0.0, 1.808, 18.091], [1.566, 0.904, 18.744], [1.566, 0.904, 15.47], [-0.0, 1.808, 21.353], [-0.0, 1.808, 23.308], [1.566, 0.904, 23.96], [1.566, 0.904, 20.7], [-0.0, 1.808, 26.567], [-0.0, 1.808, 28.522], [1.566, 0.904, 29.178], [1.566, 0.904, 25.915]]}, "run_times": ["r²SCAN+rVV10 relaxation of a strained layer in VASP, 2 runs (4 atoms): 101 to 105 s each on 16 vCPUs (AMD EPYC, Intel Xeon).", "r²SCAN and HSE06 levels of a strained layer in VASP, 2 runs (4 atoms): 75 to 467 s each on 16 vCPUs (AMD EPYC).", "r²SCAN levels of a strained layer, without and with spin–orbit coupling, in VASP, 2 runs (4 atoms): 43 to 54 s each on 16 vCPUs (AMD EPYC, Intel Xeon).", "r²SCAN relaxation of the superlattice in VASP (24 atoms): 342 s on 16 vCPUs (Intel Xeon)."]}